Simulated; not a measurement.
{"formula": "Co3Rh4O12", "space_group": "Im-3", "property": "magnetocrystalline anisotropy and orbital moments", "method": {"name": "r²SCAN with spin–orbit coupling, by second variation with a local stand-in for r²SCAN's exchange–correlation kernel in the spins' response", "program": "dft", "known_error": "On 20 ferromagnetic metals in our tests, given their measured structures and orders, it had the measured easy direction for 15 and the anisotropy constant within a factor of two for 10, but another order can reverse its sign."}, "notes": ["These values belong to the calculated collinear order, which may well not be the real one, and another order would have others.", "The finest k-mesh has 1,536 points, with 115 empty bands and a smearing of 0.1 eV.", "The remaining notes are on the crystal's structure and ground state.", "A non-collinear magnetic order, of which none was calculated, may be lower.", "r²SCAN+U can choose the wrong magnetic order, or give one to a crystal that really has none."], "caution": "The crystal's structure or ground state is in some doubt; see the notes after the results.", "values": {"anisotropy_constant_MJ_per_m3": null}, "structure": {"cell": {"a": 7.34}, "sites": [["Co", "6b", 0, 0.5, 0.5], ["Rh", "8c", 0.25, 0.25, 0.25], ["O", "24g", 0, 0.1766, 0.3216]], "relaxed_in": "r²SCAN+U (U = 2.3 eV on Co)", "starting_structure": "a calculated one from the Alexandria database"}, "ground_state": {"method": "r²SCAN+U", "program": "dft", "energy_above_hull_meV_per_atom": 123, "magnetic_order": "ferrimagnetic"}, "notes_on_the_results": {"notes": ["None of the figures below is given as a value, since it is an oxide or a halide that comes out as a metal, which is often false and then spoils the anisotropy.", "Spin–orbit coupling is added to the collinear state by second variation. In r²SCAN the spin moments within atomic spheres are Co 1.54 and −1.61; Rh 0.35; O 0.10 and 0.07 μB. This calculation leaves out the U, so its moments and gap differ from the ground state's. The net spin moment gives μ₀M = 0.06 T. The magnetic atoms are taken to be those of Co.", "The easiest direction comes out as a. Spins along c cost 0.121 meV per magnetic atom more, and along b, the hardest, 0.338. The barrier between the first two is K = 0.294 MJ/m³, to within about 0.025 from the k-points and their smearing. The order has less symmetry than the crystal, and these directions are for one of its domains.", "Orbital moments within atomic spheres, in second variation, with the spins along a and then along c, and positive where parallel to the atom's spin: Co 0.058 and 0.060; Rh 0.039 and 0.037; O 0.003 and 0.003 μB.", "In the calculated order, spins are opposed in 2/3 of the Co–Co pairs at 3.67 Å and in 2/3 at 5.19 Å. The real crystal's pattern can be another.", "The remaining notes are on the crystal's structure and ground state.", "In its magnetic order, a distortion strains the crystal by up to 0.3%, which is averaged out in the structure that is given.", "The crystal comes out as a metal with its U, which suits insulators: a U favours moments, and an order of charges or orbitals that would open a gap can be missed.", "The ground state leaves out spin–orbit coupling, which is strong on Rh, and can change or remove the moments, and with them the order and any gap."]}, "run_times": {"this_property": ["r²SCAN single point with force-theorem magnetic anisotropy, 2 runs (19 atoms, 192 k-points, spin-polarised): 74 s and 4.8 min (1,536-point k-mesh for the non-self-consistent bands) on 16 vCPUs (Intel Xeon).", "pymatgen, Ewald sums of magnetic dipoles: 1 s on 4 vCPUs (AMD EPYC).", "Together these used 97 vCPU-minutes."]}}